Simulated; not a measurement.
{"formula": "Sc3Ag2", "space_group": "P4/mmm", "property": "relaxed structure and formation energy", "method": {"name": "r²SCAN", "program": "dft", "known_error": "On alloys and other crystals with few anions or none in our tests, it missed measured formation enthalpies by 0.05 eV per atom and volumes by 1.5% on average. Its competing phases and elements may have used any of our builds. Put on one zero, their energies agreed within 0.13 meV per atom in nine of ten, but about one magnetic run in fifty ended in another state."}, "notes": ["A learned potential took the relaxation's first steps, and DFT finished it. No distortion of lower symmetry was looked for, except any that an order of spins or orbitals brings, so the crystal may be unstable against one.", "The hull is built from a list of measured and predicted phases of these elements, in the same method. Most of those were relaxed by a learned potential and then loosely by DFT, which in a few left the potential's cell as it was.", "In our tests the cohesive energies of 22 transition metals missed by 0.4 eV per atom on average, and a compound carries its elements' errors in proportion.", "The states at the Fermi level are averaged over about 0.1 eV.", "A label such as Sc1 counts that element's sites, in the structure's order.", "The formation energy is relative to hcp Sc (ferromagnetic in r²SCAN, unlike the real metal; the moments lower that metal by about 40 meV per Sc atom) and fcc Ag.", "Our list of phases has no other structure of this formula, so none was compared.", "r²SCAN can give a metal moments that are too large, or that the real one lacks, and can choose the wrong order."], "structure": {"cell": {"a": 3.379, "c": 18.432}, "sites": [["Sc", "1a", 0, 0, 0], ["Sc", "1d", 0.5, 0.5, 0.5], ["Sc", "2g", 0, 0, 0.1884], ["Sc", "2g", 0, 0, 0.3774], ["Ag", "2h", 0.5, 0.5, 0.0932], ["Ag", "2h", 0.5, 0.5, 0.2842]], "relaxed_in": "r²SCAN", "before_relaxation": {"source": "a calculated one from the Alexandria database", "space_group": "P4/mmm", "cell": {"a": 3.392, "c": 18.4}, "sites": [["Sc", "1a", 0, 0, 0], ["Sc", "1d", 0.5, 0.5, 0.5], ["Sc", "2g", 0, 0, 0.1904], ["Sc", "2g", 0, 0, 0.3811], ["Ag", "2h", 0.5, 0.5, 0.0943], ["Ag", "2h", 0.5, 0.5, 0.2857]]}}, "values": {"formation_energy_eV_per_atom": -0.197, "energy_above_hull_meV_per_atom": 26, "cohesive_energy_eV_per_atom": 3.76, "band_gap_eV": 0.0, "states_at_fermi_level_per_eV_per_atom": 0.77, "unenhanced_sommerfeld_coefficient_mJ_per_K2_per_mol_of_atoms": 1.82, "density_g_per_cm3": 5.53, "volume_Å3_per_atom": 21.05, "magnetic_order": "antiferromagnetic", "kind_of_order_is_decided_in_this_method": true, "net_moment_μB_per_formula_unit": 0.0, "dimensions_of_bonding": 3, "is_polar": false, "nearest_neighbours_Å": {"Sc–Ag": 2.94, "Sc–Sc": 3.29}, "neighbours": {"Sc1": "8 Ag at 2.94 Å and 6 Sc (4 at 3.38 and 2 at 3.47 Å)", "Sc2": "12 Sc (8 at 3.29 and 4 at 3.38 Å) [cuboctahedron]", "Sc3": "8 Ag at 2.97 Å and 6 Sc (4 at 3.38, 1 at 3.47 and 1 at 3.48 Å)", "Sc4": "4 Ag at 2.94 Å and 9 Sc (4 at 3.29, 4 at 3.38 and 1 at 3.48 Å)", "Ag1": "8 Sc (4 at 2.94 and 4 at 2.97 Å) and 6 Ag (4 at 3.38, 1 at 3.43 and 1 at 3.52 Å)", "Ag2": "8 Sc (4 at 2.94 and 4 at 2.97 Å) and 4 Ag at 3.38 Å"}, "lowest_mixture_of_other_formulas": [{"formula": "Sc2Ag", "space_group": "Fd-3m", "share_of_atoms": 0.6, "formation_energy_eV_per_atom": -0.195, "structure_is_from": "Alexandria"}, {"formula": "ScAg", "space_group": "Pm-3m", "share_of_atoms": 0.4, "formation_energy_eV_per_atom": -0.266, "structure_is_from": "the Materials Project"}], "energy_above_that_mixture_meV_per_atom": 26}, "notes_on_the_results": {"notes": ["The relaxed crystal is itself among the listed phases, one from Alexandria."]}, "run_times": {"relaxation_and_ground_state": ["The learned potential PET-MAD, first guess at the structure, which DFT may not use (10 atoms): 18 s on 4 vCPUs (AMD EPYC).", "r²SCAN single point, 10 runs: from 10 s (10 atoms, 144 k-points, light settings) to 53 s (20 atoms, 72 k-points, spin-polarised, light settings) on 4 vCPUs (AMD EPYC), summing to 4.4 min.", "r²SCAN single point, 9 runs (spin-polarised): from 19 s (20 atoms, 128 k-points, light settings) to 2.1 min (40 atoms, 72 k-points, light settings) on 16 vCPUs (AMD EPYC), summing to 8.3 min.", "r²SCAN relaxation, 2 runs (spin-polarised, 4 steps): 18 s (10 atoms, 196 k-points) and 64 s (20 atoms, 242 k-points) on 16 vCPUs (AMD EPYC).", "r²SCAN single point, 3 runs (20 atoms, spin-polarised, light settings): from 33 s (72 k-points) to 53 s (81 k-points) on 16 vCPUs (AMD EPYC), summing to 2.3 min.", "r²SCAN single point with band energies (20 atoms, 242 k-points, bands at 92 k-points, spin-polarised): 68 s on 16 vCPUs (AMD EPYC).", "Together these used 3.8 vCPU-hours."]}}